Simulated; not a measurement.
{"formula": "HfI4", "space_group": "C2/c", "property": "point defect", "of": {"defect": "interstitial I"}, "method": {"name": "HSE06 supercell at one k-point, with the atoms held where r²SCAN+rVV10 left them after a search in PBEsol, and corrected for its size", "program": "VASP 6.6.1, with our DFT code for the band gap and the permittivities, and pydefect 0.10.1 for the correction"}, "notes": ["Charges from +3 to −1 were calculated, in a supercell of 60 atoms whose images lie 11.8 Å apart. There, at one mean-value k-point, away from Γ, VASP relaxed 19 defect structures with PBEsol, and then, with r²SCAN+rVV10, the best at each charge that the defect held. A relaxation stops, often at its first step in the second functional, once it is predicted to gain under 4 meV more in the first or 8 meV in the second, and that gain is counted. One that runs out of steps may have up to 50 meV left. The size correction (after Kumagai and Oba) uses a static permittivity of 5.5 to 9.0 by axis.", "Only its likeliest places were calculated, so a lower one may have been missed. Only the nearest neighbours are listed, so longer bonds may be left out.", "The remaining notes are on the crystal's structure and ground state.", "The gap of a halide in r²SCAN+rVV10 is typically 25 to 35% too narrow, by our tests.", "With spin–orbit coupling a gap in r²SCAN+rVV10 is usually too narrow, so it needn't be nearer the real one than the gap without."], "caution": "Some of these results are doubtful; see the notes after them.", "values": {"host_band_gap_eV": 2.86, "stable_charges": [1, -1], "transition_levels": [{"charges": "+1/-1", "above_valence_band_eV": 1.46, "below_conduction_band_eV": 1.4}]}, "structure": {"cell": {"a": 11.801, "b": 11.813, "c": 12.918, "beta": 116.36}, "sites": [["Hf", "8f", 0.0772, 0.1385, 0.1248], ["I", "8f", 0.0535, 0.3658, 0.115], ["I", "8f", 0.0633, 0.1161, 0.6201], ["I", "8f", 0.1742, 0.1172, 0.37], ["I", "8f", 0.1898, 0.3759, 0.8645]], "relaxed_in": "r²SCAN+rVV10", "starting_structure": "a measured one from the Crystallography Open Database"}, "ground_state": {"method": "r²SCAN+rVV10", "program": "our DFT code", "energy_above_hull_meV_per_atom": 0, "magnetic_order": "none"}, "notes_on_the_results": {"notes": ["VASP then ran HSE06 on five of the defect's structures and on the perfect cell, with the atoms held. Those are the states that were stable in r²SCAN or might become so, and the hybrid hasn't tested any other charge. The valence-band top is the perfect cell's highest level, moved by r²SCAN's step from its k-point to the true top, and the gap of 2.9 eV is HSE06's by our DFT code. These values leave out spin–orbit coupling, which narrows the ground state's gap by 0.28 eV.", "As the Fermi level rises through the gap, the defect's charge goes from +1 to −1. (+1/−1) lies 1.46 eV above the valence-band top and 1.40 eV below the conduction-band bottom. It takes more than one electron at once (negative U), and there the charge 0 lies 0.21 eV higher.", "Counting from the valence-band top, the study from r²SCAN+rVV10's energies, in the same gap, has (+1/−1) at 1.49 eV.", "At a charge of −1, it has 2 Hf at 2.90 Å and 4 I at 3.30 to 3.53 Å, and 2 I atoms have moved 1.2 Å away from it. At a charge of +1, it has 2 I at 2.86 Å, and 2 I atoms have moved 0.7 to 0.9 Å away from it.", "At a charge of −1 at least one starting structure didn't settle, or rearranged the whole cell, and is left out.", "HSE06 often makes so wide a gap too narrow, by a few tenths of an eV or, in the widest, by over 2 eV, so levels may lie further from one edge or both than is given, and one just inside the true gap may be missed.", "The remaining notes are on the crystal's structure and ground state.", "The ground state's band edges weren't searched for again with spin–orbit coupling, so its gap with that may be too wide."], "on_the_method": {"known_error": "This sort of defect wasn't checked systematically, but donors' levels deeper than 0.1 eV were 0.3 eV from measured ones on average, and anion vacancies' 0.5 eV."}}, "run_times": {"this_property": ["Our DFT code, r²SCAN single point (20 atoms, 12 k-points): 16 s on 4 vCPUs (AMD EPYC).", "Our DFT code, r²SCAN single point (20 atoms, 75 k-points): 20 s on 16 vCPUs (AMD EPYC).", "Our DFT code, r²SCAN single point with band energies, 2 runs (20 atoms): 16 s (30 k-points, bands at 4 k-points) and 37 s (12 k-points, bands at 42 k-points) on 16 vCPUs.", "Our DFT code, r²SCAN single point with band energies (20 atoms, 12 k-points, bands at 5 k-points): 25 s on 4 vCPUs (AMD EPYC).", "Our DFT code, HSE06 single point with band energies (20 atoms, 12 k-points, bands at 1 k-point): 6.4 min on 32 vCPUs (Intel Xeon).", "Our DFT code, r²SCAN DFPT Γ-point phonons, permittivity and Born charges with their ground state (20 atoms, 24 k-points, further k-points of its own for the field's response): 4.4 min on 16 vCPUs (Intel Xeon).", "pydefect, finite-size charge corrections, 25 runs: 2 to 4 s each on 4 vCPUs, summing to 65 s.", "Its runs, timed or not, include those on the perfect crystal, and the semilocal search for the defect's structures."]}}